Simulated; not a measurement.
{"formula": "BaGa2Se4", "space_group": "I422", "property": "refractive index and optical absorption", "method": {"name": "r²SCAN+rVV10 by independent particles, moved to HSE06's gap, without excitons, local fields, phonons or spin–orbit coupling", "program": "dft", "known_error": "In our tests on 54 crystals with direct gaps over 1.2 eV, it missed the refractive index measured below the gap by 3% on average, while Abbe numbers were about a quarter too high, and absorption near the edge was often only half the measured."}, "notes": ["The onsets share the error of HSE06's gap. In our tests on 150 semiconductors to which it gave 1 to 4 eV, HSE06 missed the measured gap by 0.3 eV on average, and was up to about 1 eV too narrow in ionic ones.", "Coordinates of k are in the reciprocal axes of the conventional cell.", "The remaining notes are on the crystal's structure and ground state.", "The gap in r²SCAN+rVV10 is typically 20 to 30% too narrow, by our tests."], "structure": {"cell": {"a": 7.995, "c": 6.242}, "sites": [["Ba", "2a", 0, 0, 0], ["Ga", "4c", 0, 0.5, 0], ["Se", "8j", 0.1636, 0.6636, 0.25]], "relaxed_in": "r²SCAN+rVV10", "starting_structure": "a calculated one from the Open Quantum Materials Database"}, "values": {"refractive_index_at_long_wavelengths": 2.37, "electronic_permittivity": 5.6, "refractive_index_at_589_nm": 2.49, "refractive_index_at_589_nm_by_polarisation": {"across c": 2.43, "along c": 2.62}, "birefringence_at_long_wavelengths": 0.161, "birefringence_at_589_nm": 0.191, "abbe_number": 14, "onset_of_direct_absorption_at_1_per_μm_eV": 3.63, "onset_above_band_gap_eV": 0.79, "onset_of_direct_absorption_at_10_per_μm_eV": 3.9, "direct_absorption_at_589_nm_per_μm": 0, "efficiency_of_an_ideal_solar_cell_0.5_μm_thick_by_direct_absorption_percent": 0.8}, "ground_state": {"method": "r²SCAN+rVV10", "program": "dft", "energy_above_hull_meV_per_atom": 8, "magnetic_order": "none"}, "notes_on_the_results": {"notes": ["Every transition is moved up by 0.65 eV, which makes the least direct gap 3.11 eV, as in HSE06. The band gap in HSE06 is 2.84 eV, and without phonons nothing is absorbed between the two.", "The transition across r²SCAN+rVV10's least direct gap, at the zone-boundary point k = (1, 0, 0), is forbidden or nearly so: its Kane energy 2|p|²/m is under 0.01 eV. The first transition at that point whose mean Kane energy is 1 eV or more lies 1.19 eV higher.", "Direct absorption that is under 1 per μm, but can still matter in a thick piece, begins at the least direct gap of 3.11 eV.", "Some polarisation reaches 1 per μm at 3.57 eV, and at 3.69 eV all of them do, a spread of 0.12 eV. By axis, it is first reached at 3.57 eV across c and 3.69 eV along c.", "Up to 10 eV, the mean ε₂, smoothed, has peaks of 7.4 at 4.9 eV and 11 at 6.5 eV.", "Sunlight (AM1.5G) offers 2.8 mA/cm² above the band gap of 2.84 eV, of which a film 500 nm thick on a mirror, with no reflection at its front, absorbs 0.4 by direct transitions. With only the radiative loss of a perfect absorber with that gap, a film's efficiency would be 0.8%.", "Spin–orbit coupling, which is left out, narrows the band gap by 0.16 eV, but hardly changes the least direct one.", "The remaining notes are on the crystal's structure and ground state.", "The crystal lies 8 meV per atom above another structure of this formula, one from the Materials Project in space group Cccm."]}, "run_times": {"this_property": ["HSE06 single point with band energies (7 atoms, 45 k-points, bands at 7 k-points): 39 s on 16 vCPUs (AMD EPYC).", "r²SCAN+rVV10 single point with independent-particle optics, 2 runs (7 atoms, 96 k-points): 18 s (1 k-point for the optics, 19 empty bands) and 2.1 min (41 empty bands) on 4 vCPUs (AMD EPYC).", "Together these used 20 vCPU-minutes."]}}